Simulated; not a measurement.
{"subject": "Diffusion of one Fe adatom on Ti(0001)", "series": ["Adatoms on Ti(0001), in which the adatom changes", "Fe adatoms on metals' close-packed faces, in which the substrate's metal changes"], "substrate": "The cell has Ti₆₄ and one adatom, in 11.60 × 11.60 Å at 60°, and is 22.2 Å high. It was cut from the hcp crystal (a = 2.901 Å in PBEsol, and r²SCAN+rVV10's c/a of 1.580), with close-packed rows along x, and its lowest 32 atoms are held. In PBEsol the slab's moments of over 0.3 μB are all parallel. The clean slab was relaxed in each semilocal method, also from one random shake, which found nothing lower by over 0.02 eV. No other reconstruction was tried, whatever the real face does.", "method": {"PBEsol": "Plane-wave PAW in the DFT code, with a cutoff of 420 eV (the middle of a smooth one), 3 × 3 k-points centred on Γ, Gaussian smearing of 0.15 eV extrapolated to zero, and a dipole correction. Spin is collinear, with a free moment. Each site and saddle is converged to 0.03 eV/Å on DFT's own forces, and each saddle's DFT curvature along its path is negative or nearly zero, unless a doubt says otherwise. Forces had an SCF tolerance of 1e-6 eV an atom, which is looser than the default. Each energy had the default, and the program's search for lower electronic states. In a magnetic slab that search keeps the order of the slab's moments.", "r²SCAN+rVV10": "Converged in the same way at its own lattice constant (+0.9%), with a cutoff of 510 eV. Its points began at PBEsol's, and it had no search of its own for other sites or paths.", "RPBE": "Converged in the same way at its own lattice constant (+2.3%), with a cutoff of 420 eV. Its points began at PBEsol's, and it had no search of its own for other sites or paths.", "search": "The learned potential PET-OMat-S v1.0.0, corrected to this case's 25 PBEsol points, proposed the structures. From 6 unlike places it found 1 site and traced 1 path between sites, and 1 exchange with one surface atom, of which DFT followed the lowest if it came within about 0.6 eV of the hops. Every energy here is DFT's, but which sites a saddle joins, and the stability of each point in other directions, rest on that corrected potential. An exchange that DFT didn't follow can still end far below the adatom's lowest site.", "left_out": "The energies have no zero-point or thermal part, and no spin–orbit coupling. The cell is neutral, and the surface has no defects but those named."}, "known_errors": ["Against 87 measured barriers on flat faces, mostly of metals, r²SCAN+rVV10's median error is 26% (0.08 eV), more often too high than too low, which misses our mark of 20%. Between cases that share an adatom or a substrate and differ by over 0.1 eV, it has the right order in 169 of 186 pairs, with a mean error of 47% of the mean difference. The measurements have errors too, and those of different laboratories sometimes differ severalfold. On the 67 that all three have, the median errors are 25% in r²SCAN+rVV10, 26% in PBEsol and 19% in RPBE.", "Against 26 measured adsorption energies of metal atoms, nearly all on metals, r²SCAN+rVV10's median error is 26% (0.53 eV; always guessing the measured median gives 15%), and it binds too strongly in 21. That misses our mark of 10%.", "A harder search from other starts, begun on another potential, was made for 24 random cases of this sort. It changed none of 31 barriers by over 0.03 eV, and 2 more had a value in only one of the searches. Rearranged structures are only met by chance, and it met one over 0.1 eV below the usual search's lowest in 1 of those cases. In one its lowest site was 1.6 eV (20%) higher.", "In 15 random cases on flat metals, two more layers with a finer k-mesh and more vacuum changed barriers by a mean of 0.01 eV (2% of their mean size) and at most 0.03 eV, and adsorption energies by a mean of 0.04 eV (1% or less of their mean size) and at most 0.14 eV. In 1 case the larger cell gave no barrier. In one more the two cells' lowest sites were unlike structures, 2.8 eV apart.", "In 11 random cases on flat metals, a wider cell changed barriers by a mean of 0.01 eV (3% of their mean size) and at most 0.07 eV, and adsorption energies by a mean of 0.04 eV (1% of their mean size) and at most 0.11 eV. In one more the two cells' lowest sites were unlike structures, 1.1 eV apart."], "meanings": "An adsorption energy is from the clean slab and the free atom, and is negative where the atom binds. A barrier for hopping is the highest saddle on the lowest route that was found from the adatom's lowest site to a copy of it, less that site's energy. A structure counts as rearranged, and not as a site, if an atom of the slab has left its place, or if the adatom lies over 2 Å below where it would touch the slab from above (by covalent radii).", "doubts": ["Some of these results are doubtful; see the notes after them."], "energies_eV": {"barrier for hopping, in the easiest direction": {"PBEsol": 0.298, "r²SCAN+rVV10": 0.095, "RPBE": 0.185}, "adsorption energy": {"PBEsol": -5.258, "r²SCAN+rVV10": -3.9, "RPBE": -3.853}}, "agreement_between_methods": ["The barrier for hopping spans 0.203 eV among these 3 methods, or 105% of their mean size.", "The adsorption energy spans 1.405 eV among these 3 methods, or 32% of their mean size.", "They agree on the sign of each energy that more than one of them gives."], "rates_per_second": {"about": "At 25, 100, 250 and 400 °C, for crossing one copy of that saddle from the site that its barrier counts from, by transition-state theory with no tunnelling or recrossing. Every method takes PBEsol's prefactors, which treat the adatom alone, on a held slab, as a quantum harmonic oscillator. The prefactors haven't been checked against measurements, and an error of 0.1 eV in a barrier changes a rate 49-fold at 25 °C and 5.6-fold at 400 °C.", "hopping, in the easiest direction": {"prefactor": "2.6e12, 2.6e12, 2.6e12, 2.6e12 (from vibrations of 2.8, 2.8 and 7.9 THz at the site, and 3.2 and 7.5 THz across the saddle)", "note": "The barrier is under 3 kT from 100 °C in r²SCAN+rVV10. The motion is then no longer by separate hops, and the rate is only a scale.", "PBEsol": "2.4e7, 2.5e8, 3.5e9, 1.5e10", "r²SCAN+rVV10": "6.5e10, 1.4e11, 3.2e11, 5.1e11", "RPBE": "2.0e9, 8.3e9, 4.3e10, 1.1e11", "fastest_over_slowest": "2.7e3, 5.5e2, 90, 33"}}, "routes_in_PBEsol": {"barrier for hopping, in the easiest direction": "Routes of this height span the whole plane. On the corrected potential one of them has 1 move, of 2.9 Å, and advances by (-1.4, -2.5) Å."}, "sites_and_saddles_in_PBEsol": {"lowest site": {"place": "an fcc hollow (above no atom of the second layer)", "nearest_neighbours_A": "2 Ti at 2.22, 1 Ti at 2.23", "height_over_the_clean_slab's_outermost_atom_A": 1.44, "most_displaced_atom_of_the_slab": "Ti, by 0.14 Å", "adatom's_Hirshfeld_moment_muB_along_the_top_layer's": -0.04, "change_in_the_work_function_eV": -0.08, "atoms_around_the_adatom_A": "Fe 0.00 0.00 0.00; Ti 1.40 0.81 -1.52; Ti -0.01 -1.62 -1.52; Ti -1.41 0.81 -1.52; Ti 2.80 -1.62 -1.35; Ti -0.01 3.24 -1.35; Ti -2.81 -1.62 -1.35; Ti 1.48 -0.85 -3.68; Ti -0.01 1.71 -3.68; Ti -1.49 -0.85 -3.68"}, "saddle of the hop": {"energy_over_the_lowest_site_eV": 0.298, "place": "0.5 Å from an hcp hollow (above an atom of the second layer)", "nearest_neighbours_A": "1 Ti at 2.09, 2 Ti at 2.34", "height_over_the_clean_slab's_outermost_atom_A": 1.45, "most_displaced_atom_of_the_slab": "Ti, by 0.27 Å", "adatom's_Hirshfeld_moment_muB_along_the_top_layer's": -0.1, "change_in_the_work_function_eV": -0.08, "adatom's_rough_share_of_the_motion_along_the_path": 0.74, "atoms_around_the_adatom_A": "Fe 0.00 0.00 0.00; Ti 1.03 -0.59 -1.72; Ti -1.79 -0.54 -1.42; Ti -0.42 1.82 -1.42; Ti -0.37 -3.05 -1.29; Ti 2.45 1.85 -1.30; Ti -0.50 0.29 -3.77; Ti -3.37 1.94 -1.44"}}, "clean_surface": {"work_function_eV": {"PBEsol": 4.47, "r²SCAN+rVV10": 4.04, "RPBE": 4.0}, "top_layer's_d_band_centre_from_the_Fermi_level_eV": {"PBEsol": {"Ti": 1.05}}, "largest_Hirshfeld_moment_of_an_atom_muB": {"PBEsol": 0.77, "r²SCAN+rVV10": 1.68, "RPBE": 1.19}}, "free_atom": {"moment_muB": {"PBEsol": 4.0, "r²SCAN+rVV10": 4.0, "RPBE": 4.0}}, "notes_on_the_results": {"doubts": ["For the lowest site, saddle of the hop and clean slab, the program warned in PBEsol that it couldn't confirm the electronic state as the lowest.", "The methods give the adatom unlike spins at its lowest site, with 0.0 μB in PBEsol, 2.6 μB in r²SCAN+rVV10 and 1.7 μB in RPBE."]}, "run_times": ["r²SCAN+rVV10 relaxation of a bulk metal in the DFT code (2 atoms): 12 s on 8 vCPUs (AMD EPYC).", "r²SCAN+rVV10 relaxation of a clean slab (64 atoms): 1,138 s on 16 vCPUs (AMD EPYC).", "PBEsol relaxation of a bulk metal in the DFT code (2 atoms): 9 s on 8 vCPUs (AMD EPYC).", "PBEsol relaxation of a clean slab, 2 runs (64 atoms): 132 to 874 s each on 16 vCPUs (AMD EPYC).", "search for sites and paths on the learned potential PET-OMat-S v1.0.0 (65 atoms): 190 s on 8 vCPUs (AMD EPYC).", "PBEsol single points that steer the search in the DFT code, 2 runs (65 atoms): 663 to 1,665 s each on 16 vCPUs (AMD EPYC, Intel Xeon).", "search for sites and paths on the learned potential PET-OMat-S v1.0.0, corrected to the DFT points so far, 3 runs (65 atoms): 124 to 203 s each on 8 vCPUs (AMD EPYC).", "PBEsol points that settle a minimum, and its search for lower states, in the DFT code, 2 runs (65 atoms): 1,762 to 3,849 s each on 16 vCPUs (AMD EPYC, Intel Xeon).", "PBEsol points that settle a saddle, and its search for lower states, in the DFT code, 2 runs (65 atoms): 1,530 to 3,933 s each on 16 vCPUs (AMD EPYC, Intel Xeon).", "PBEsol single point of a clean slab, with the search for lower states, in the DFT code (64 atoms): 888 s on 16 vCPUs (AMD EPYC).", "PBEsol states of a free atom in the DFT code (1 atoms): 20 s on 8 vCPUs (AMD EPYC).", "PBEsol single points for the adatom's vibrations in the DFT code, 2 runs (65 atoms): 552 to 602 s each on 16 vCPUs (AMD EPYC 9755, Intel Xeon 6975P-C).", "r²SCAN+rVV10 single point of a clean slab, with the search for lower states, in the DFT code (64 atoms): 894 s on 16 vCPUs (Intel Xeon).", "r²SCAN+rVV10 states of a free atom in the DFT code (1 atoms): 74 s on 8 vCPUs (AMD EPYC).", "r²SCAN+rVV10 points that settle a minimum, and its search for lower states, in the DFT code (65 atoms): 3,687 s on 16 vCPUs (Intel Xeon).", "r²SCAN+rVV10 points that settle a saddle, and its search for lower states, in the DFT code (65 atoms): 1,165 s on 16 vCPUs (AMD EPYC).", "RPBE relaxation of a bulk metal in the DFT code (2 atoms): 9 s on 8 vCPUs (AMD EPYC).", "RPBE relaxation of a clean slab, 2 runs (64 atoms): 93 to 278 s each on 16 vCPUs (AMD EPYC).", "RPBE single point of a clean slab, with the search for lower states, in the DFT code (64 atoms): 273 s on 16 vCPUs (AMD EPYC).", "RPBE states of a free atom in the DFT code (1 atoms): 76 s on 8 vCPUs (AMD EPYC).", "RPBE points that settle a minimum, and its search for lower states, in the DFT code (65 atoms): 1,712 s on 16 vCPUs (Intel Xeon).", "RPBE points that settle a saddle, and its search for lower states, in the DFT code (65 atoms): 810 s on 16 vCPUs (Intel Xeon)."]}